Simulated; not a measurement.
{"formula": "NbVW2", "space_group": "F-43m", "property": "relaxed structure and formation energy", "method": {"name": "r²SCAN", "program": "our DFT code", "known_error": "On alloys and other crystals with few anions or none in our tests, it missed measured formation enthalpies by 0.05 eV per atom and volumes by 1.5% on average. Its competing phases and elements may have used any of our builds. Put on one zero, their energies agreed within 0.13 meV per atom in nine of ten, but about one magnetic run in fifty ended in another state."}, "notes": ["A learned potential took the relaxation's first steps, and DFT finished it. No distortion of lower symmetry was looked for, except any that an order of spins or orbitals brings, so the crystal may be unstable against one.", "The values with spin–orbit coupling rest on a further run, with no atom moved. All the others leave it out. In our tests on six compounds, our DFT code and VASP differed by 0.01 eV per atom on average in the coupling's effect on the formation energy.", "The hull is built from a list of measured and predicted phases of these elements, in the same method. Most of those were relaxed by a learned potential and then loosely by DFT, which in a few left the potential's cell as it was.", "In our tests the cohesive energies of 22 transition metals missed by 0.4 eV per atom on average, and a compound carries its elements' errors in proportion.", "The states at the Fermi level are averaged over about 0.1 eV.", "A label such as W1 counts that element's sites, in the structure's order.", "The formation energy is relative to bcc Nb, bcc V and bcc W.", "Our list of phases has no other structure of this formula, so none was compared."], "structure": {"cell": {"a": 6.308}, "sites": [["Nb", "4a", 0, 0, 0], ["V", "4c", 0.25, 0.25, 0.25], ["W", "4b", 0.5, 0.5, 0.5], ["W", "4d", 0.75, 0.75, 0.75]], "relaxed_in": "r²SCAN", "before_relaxation": {"source": "a calculated one from the Open Quantum Materials Database", "space_group": "F-43m", "cell": {"a": 6.333}, "sites": [["Nb", "4a", 0, 0, 0], ["V", "4c", 0.25, 0.25, 0.25], ["W", "4b", 0.5, 0.5, 0.5], ["W", "4d", 0.75, 0.75, 0.75]]}}, "values": {"formation_energy_eV_per_atom": -0.051, "energy_above_hull_meV_per_atom": 30, "cohesive_energy_eV_per_atom": 6.81, "band_gap_eV": 0.0, "states_at_fermi_level_per_eV_per_atom": 0.82, "unenhanced_sommerfeld_coefficient_mJ_per_K2_per_mol_of_atoms": 1.93, "density_g_per_cm3": 13.53, "volume_Å3_per_atom": 15.69, "magnetic_order": "none", "formation_energy_with_spin_orbit_eV_per_atom": -0.038, "band_gap_with_spin_orbit_eV": 0.0, "states_at_fermi_level_with_spin_orbit_per_eV_per_atom": 0.84, "dimensions_of_bonding": 3, "is_polar": false, "nearest_neighbours_Å": {"Nb–V": 2.73, "Nb–W": 2.73, "V–W": 2.73}, "neighbours": {"Nb": "4 V at 2.73 Å and 10 W (4 at 2.73 and 6 at 3.15 Å)", "V": "10 W (4 at 2.73 and 6 at 3.15 Å) and 4 Nb at 2.73 Å", "W1": "4 V at 2.73 Å, 4 W at 2.73 Å and 6 Nb at 3.15 Å", "W2": "4 Nb at 2.73 Å, 4 W at 2.73 Å and 6 V at 3.15 Å"}, "lowest_mixture_of_other_formulas": [{"formula": "VW2", "space_group": "I4/mmm", "share_of_atoms": 0.429, "formation_energy_eV_per_atom": -0.096, "structure_is_from": "OQMD"}, {"formula": "NbW", "space_group": "Fd-3m", "share_of_atoms": 0.357, "formation_energy_eV_per_atom": -0.058, "structure_is_from": "OQMD"}, {"formula": "Nb2V3W", "space_group": "R-3m", "share_of_atoms": 0.214, "formation_energy_eV_per_atom": -0.089, "structure_is_from": "Alexandria"}], "energy_above_that_mixture_meV_per_atom": 30}, "notes_on_the_results": {"notes": ["No lower state came from starting with parallel or opposed spins."]}, "run_times": {"relaxation_and_ground_state": ["The learned potential PET-OMat, first guess at the structure, which DFT may not use (4 atoms): 9 s on 4 vCPUs (AMD EPYC).", "Our DFT code, r²SCAN single point, 14 runs: from 5 s (4 atoms, 8×8×8 k-mesh, light settings) to 15 s (8 atoms, 256 k-points, spin-polarised, light settings) on 4 vCPUs (AMD EPYC), summing to 1.8 min.", "Our DFT code, r²SCAN relaxation, 2 runs (4 atoms, 4 steps): 4 s (9×9×9 k-mesh) and 17 s (15×15×15 k-mesh) on 4 vCPUs (AMD EPYC).", "Our DFT code, r²SCAN single point with band energies (4 atoms, 9×9×9 k-mesh, bands at 132 k-points): 6 s on 4 vCPUs (AMD EPYC).", "Our DFT code, r²SCAN single point with density of states (4 atoms, 13×13×13 k-mesh): 11 s on 4 vCPUs (AMD EPYC).", "Our DFT code, r²SCAN+SOC single point with density of states (4 atoms, 13×13×13 k-mesh): 11 s on 16 vCPUs (AMD EPYC).", "Together these used 13 vCPU-minutes."]}}